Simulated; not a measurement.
{"formula": "CaIrO4", "space_group": "P2_1", "property": "surface energy and work function", "of": {"face": "(1 1 -1)", "terminations": ["O, with O at 0.25 Å, O at 0.74 Å and Ca at 0.93 Å beneath it as cut", "O, with O at 0.24 Å, O at 0.71 Å and O at 1.14 Å beneath it as cut"]}, "method": {"name": "r²SCAN on a slab", "program": "dft", "known_error": "In our r²SCAN tests on four faces of Fe and Ni, work functions were 0.25 to 1.0 eV too low, and Fe's mean surface energy matched measurement; other magnets' are untested."}, "notes": ["The slab was started in the crystal's magnetic order, and no other was tried at the face.", "The surface stress is rough: in our test on one face of a metal, it went from 0.8 to 1.9 N/m with the mesh and the thickness.", "The moments are sizes, for each element's outermost atoms, however deep those lie. Each is within a sphere whose radius is about 0.4 of its atom's shortest bond, so a change in that bond at the face changes the value by that alone.", "The cut breaks 6.6 Ca–O (2.25 to 2.45 Å) and 4.4 Ir–O (1.95 to 1.97 Å) bonds per nm², for the two new faces together.", "The slab's two sides differ, so its energy and stress are their means, and any pair of numbers is in the order of the terminations.", "The slab is bare and stoichiometric. A learned potential (PET-OMat) chose its cut and starting positions, from which r²SCAN relaxed it, with its middle held. A reconstruction may have been missed, and no other thickness was tried.", "The values leave out spin–orbit coupling.", "The remaining notes are on the crystal's structure and ground state.", "Without a U, r²SCAN can turn an insulating oxide or halide with moments into a metal.", "The magnetic orders were compared without spin–orbit coupling, which is strong on Ir, and can change which is lowest.", "r²SCAN can give a metal moments that are too large, or that the real one lacks, and can choose the wrong order."], "caution": "Some of these results are doubtful; see the notes after them.", "values": {"mean_surface_energy_J_per_m2": 0.78, "work_function_eV": [5.89, 6.03], "mean_tensile_surface_stress_averaged_over_directions_N_per_m": 1.2, "outer_atoms_move_out_from_slab_middle_A": [{"O": -0.09}, {"O": -0.14}], "moment_within_spheres_of_topmost_atoms_μB": [{"O": 0.22, "Ir": 0.58}, {"O": 0.22, "Ir": 0.59}], "their_moment_within_spheres_in_the_crystal_μB": [{"O": 0.04, "Ir": 0.82}, {"O": 0.1, "Ir": 0.82}]}, "structure": {"cell": {"a": 5.324, "b": 4.898, "c": 5.753, "beta": 101.96}, "sites": [["Ca", "2a", 0.2466, 0, 0.0677], ["Ir", "2a", 0.2475, 0.5602, 0.5005], ["O", "2a", 0.0219, 0.87, 0.382], ["O", "2a", 0.1437, 0.4235, 0.191], ["O", "2a", 0.3536, 0.7079, 0.8014], ["O", "2a", 0.4805, 0.2564, 0.616]], "relaxed_in": "r²SCAN", "starting_structure": "a calculated one from the Alexandria database", "slab": {"atoms": 96, "thickness_A": 12.9, "surface_cell": {"a": 6.98, "b": 13.04, "gamma": 93.0}}}, "ground_state": {"method": "r²SCAN", "program": "dft", "energy_above_hull_meV_per_atom": 55, "magnetic_order": "antiferromagnetic"}, "notes_on_the_results": {"notes": ["Relaxing moves Ca atoms by up to 1.3 Å, so the values are of a face that has rearranged, and may no longer end as it was cut.", "Another cut of this face gives 0.82 J/m², as the mean of its two sides.", "The remaining notes are on the crystal's structure and ground state.", "The crystal's relaxation began in space group P2_1/c with 12 atoms in the primitive cell, and didn't keep that symmetry.", "The pattern of the opposed spins is in doubt, since the order that was lowest in rougher runs seems to lack a change of structure by which the ground state gained.", "Spin–orbit coupling takes the ground state's density of states at the Fermi level from 0.14 to 0.09 per eV per atom."]}, "run_times": {"this_property": ["The learned potential PET-OMat, first guess at the structure, which DFT may not use (24 atoms): 15 s on 4 vCPUs (AMD EPYC).", "The learned potential PET-OMat, screening and relaxations of candidate slabs, 4 runs: from 2.5 min (at most 96 atoms, 1 face) to 8.8 min (at most 96 atoms, 10 faces) on 16 vCPUs (AMD EPYC), summing to 24 min.", "r²SCAN relaxation in a fixed cell, 4 runs (spin-polarised, cell with vacuum): from 2.8 min (48 atoms, 32 k-points, 5 steps) to 22 min (72 atoms, 32 k-points, 16 steps) on 16 vCPUs (AMD EPYC), summing to 47 min.", "r²SCAN single point, 7 runs (spin-polarised): from 3.1 min (24 atoms, 780 k-points) to 11 min (96 atoms, 40 k-points, cell with vacuum) on 16 vCPUs (AMD EPYC), summing to 44 min.", "r²SCAN single point with band energies (72 atoms, 60 k-points, bands at 22 k-points, spin-polarised, cell with vacuum): 7.7 min on 16 vCPUs (AMD EPYC).", "Together these used 32 vCPU-hours.", "These runs were for 4 cuts of its faces together."]}}